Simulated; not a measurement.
{"layers_of": "Cp", "formula": "C5H5", "series": "Only the coverage changes.", "abbreviations": {"Cp": "cyclopentadienyl, C5H5"}, "face": "Rh(100)", "about": "Part of a network of reactions for the thermal atomic layer deposition of Rh on itself. The slab was cut from the crystal at rev-vdW-DF2's lattice (a = 3.811 Å), and is 7.6 Å thick, with its lowest 60% of atoms held. In rev-vdW-DF2 its surface energy is 14% above that of the lowest face that was tried, (111). In rev-vdW-DF2's tests of this slab with Cl, CO and an adatom, a finer k-mesh than the energies' moved an energy of adsorption by up to 0.01 eV (0.6%), a wider cell (where the site was the same) by 0.007 eV (0.4%), and more held layers by 0.02 eV (1.1%), where the percentages are of those energies' mean size.", "method": "Plane-wave PAW DFT in our DFT code. rev-vdW-DF2 made the structures and vibrations, from starts that learned potentials proposed, and r²SCAN+rVV10, optB88-vdW and RPBE are single points on those structures. optB88-vdW is close kin to rev-vdW-DF2, so their agreement shows little. RPBE has no dispersion, so it binds large fragments too weakly, to the slab and to each other. A star marks what is adsorbed. Energies are electronic, with no zero-point energy unless they say so. PET-MAD ran with D3 dispersion. The slab is Rh80, with its lowest 48 atoms held, in a cell of 1.16 nm² by 25 Å, with a dipole correction. Its k-mesh is 2×2 shifted for structures and 3×3 for energies, which are extrapolated from a Gaussian smearing of 0.2 eV. Each energy had a search for lower electronic states. rev-vdW-DF2's also tested for a magnet, and the other methods have spin only where it found one. Each layer is the lowest that was found with every copy whole and touching the slab, and with no atom of the slab over about 1.8 Å from its site. It has to repeat with the cell, so an order that doesn't fit is missed. Copies may not come within bonding distance, of about 1.25 single bonds, except by metal, Si or B atoms, or as bare P. Nothing here tests a layer against breaking up, or against a compound of the film. The cell holds only a few copies, and some counts can't pack evenly in it. So where the binding jumps, and by how much, depends on the cell as well as on the ligand. ", "known_errors": ["Against 9 binding energies of H, O and small molecules on Ru, Rh and Ir, derived from measurements, the mean absolute error was 0.33 eV (29% of the mean size) in rev-vdW-DF2, 0.49 (43%) in r²SCAN+rVV10, 0.33 (29%) in optB88-vdW and 0.29 (25%) in RPBE. In rev-vdW-DF2, all of them were too strong. RPBE's error is mostly that of NH₃ and two alkanes, which it binds too weakly or not at all. In rev-vdW-DF2, 7 differences between them of over 0.2 eV (0.61 on average) were 25% off, and 100% had the right sign. So rev-vdW-DF2 missed our pass mark (0.2 eV and 25%, with differences under 50% off and 85% right in sign). Trends between faces are barely tested. No measured case had a halogen, a precursor or a large ligand, or was on Mo or a compound.", "Against the 7 densest layers seen in vacuum on Ru and Rh, the mean absolute error was 0.10 of a layer (17% of the mean size) in rev-vdW-DF2, 0.14 (23%) in r²SCAN+rVV10, 0.10 (17%) in optB88-vdW and 0.08 (14%) in RPBE. Ours end where one more molecule binds by under 30 kT, partly at assumed temperatures, and Cl's and Br's were 56% and 31% too dense in rev-vdW-DF2, though slow sticking may limit the measured ones. Against 2 measured falls of binding with coverage on Ru, the mean absolute error was 0.18 eV (41% of the mean size) in rev-vdW-DF2, 0.15 (34%) in r²SCAN+rVV10, 0.18 (40%) in optB88-vdW and 0.07 (16%) in RPBE. So rev-vdW-DF2 met our pass mark (20% in the layers, and 0.2 eV and 50% in the falls). No measured case was of a large ligand, or on Mo or a compound.", "For 42 random fragments and faces, a search twice as long from another seed differed by 0.010 eV a copy on average over 216 counts (4% of their mean change with coverage), and 0.24 at worst, where no atom of the slab had moved by over 0.8 Å. Where one had, it was 0.037 eV a copy on average over 69 counts (11% of their mean change with coverage), and 0.23 at worst.", "In 54 random cases with no spin in the narrower cells, VASP's r²SCAN+rVV10 gave the changes in a copy's mean energy with coverage within 0.011 eV of this program's on average (2.4% of their mean size), and 0.05 eV at worst."], "search": "At each count the learned potential PET-MAD began 48 to 96 relaxations, of ordered and random arrangements and of changes to the lowest. Another learned potential also ranked the lowest, with short anneals. DFT relaxed up to 4 of each count, and a lower one may exist.", "reaction": "5 CH4(g) → (Cp)* + 7.5 H2(g)", "how_to_read": "A further copy's energy is the mean for those added since the row before. Structures have z from the clean slab's highest atom, and leave out H. Distances between copies leave out H.", "clean_face_in_rev-vdW-DF2": {"sides_Å": [[10.78, 0.0], [0.0, 10.78]], "repeats_of_its_smallest_cell": 16, "work_function_eV": 5.37, "highest_atoms_Å": "Rh 1.35 1.35 -1.82; Rh 1.35 4.04 -1.82; Rh 1.35 6.74 -1.82; Rh 1.35 9.43 -1.82; Rh 4.04 1.35 -1.82; Rh 4.04 4.04 -1.82; Rh 4.04 6.74 -1.82; Rh 4.04 9.43 -1.82; Rh 6.74 1.35 -1.82; Rh 6.74 4.04 -1.82; Rh 6.74 6.74 -1.82; Rh 6.74 9.43 -1.82; Rh 9.43 1.35 -1.82; Rh 9.43 4.04 -1.82; Rh 9.43 6.74 -1.82; Rh 9.43 9.43 -1.82; Rh 0.00 0.00 0.00; Rh 0.00 2.70 0.00; Rh 0.00 5.39 0.00; Rh 0.00 8.09 0.00; Rh 2.70 0.00 0.00; Rh 2.70 2.70 0.00; Rh 2.70 5.39 0.00; Rh 2.70 8.09 0.00; Rh 5.39 0.00 0.00; Rh 5.39 2.70 0.00; Rh 5.39 5.39 0.00; Rh 5.39 8.09 0.00; Rh 8.09 0.00 0.00; Rh 8.09 2.69 0.00; Rh 8.08 5.39 0.00; Rh 8.09 8.09 0.00"}, "layers": [{"copies": 1, "per_nm²": 0.9, "each_further_copy_eV": {"rev-vdW-DF2": 3.15, "r²SCAN+rVV10": 3.55, "optB88-vdW": 3.24, "RPBE": 5.1, "range": "1.95 eV, 52% of their mean size (0.40 eV without RPBE)", "signs": "agree"}, "in_rev-vdW-DF2": {"copies_by_their_bonds": {"C to 1 Rh (×5)": 1}, "bonds_to_the_slab_Å": {"C–Rh": "2.14 to 2.29"}, "mean_bader_charge_e": -0.16, "work_function_eV": 4.66, "largest_move_of_a_slab_atom_Å": 0.11, "structure_Å": "C 4.32 5.38 2.12; C 5.37 6.36 2.12; C 4.76 7.70 2.05; C 3.29 7.52 2.03; C 3.03 6.06 2.06"}}, {"copies": 2, "per_nm²": 1.7, "each_further_copy_eV": {"rev-vdW-DF2": 3.24, "r²SCAN+rVV10": 3.64, "optB88-vdW": 3.32, "RPBE": 5.26, "range": "2.02 eV, 52% of their mean size (0.40 eV without RPBE)", "signs": "agree"}, "mean_of_all_copies_eV": {"rev-vdW-DF2": 3.2, "r²SCAN+rVV10": 3.59, "optB88-vdW": 3.28, "RPBE": 5.18}, "in_rev-vdW-DF2": {"copies_by_their_bonds": {"C to 1 Rh (×5)": 2}, "bonds_to_the_slab_Å": {"C–Rh": "2.13 to 2.32"}, "to_the_nearest_other_copy_Å": "4.03", "mean_bader_charge_e": -0.23, "work_function_eV": 4.18, "largest_move_of_a_slab_atom_Å": 0.11, "structure_Å": "C 3.01 3.38 2.05; C 4.29 2.67 2.11; C 5.36 3.64 2.11; C 4.77 4.98 2.04; C 3.30 4.83 2.02; C 10.73 7.17 2.11; C 9.64 8.11 2.11; C 8.38 7.38 2.06; C 8.70 5.94 2.02; C 10.17 5.81 2.04"}}, {"copies": 3, "per_nm²": 2.6, "each_further_copy_eV": {"rev-vdW-DF2": 3.59, "r²SCAN+rVV10": 3.99, "optB88-vdW": 3.69, "RPBE": 5.93, "range": "2.34 eV, 54% of their mean size (0.40 eV without RPBE)", "signs": "agree"}, "mean_of_all_copies_eV": {"rev-vdW-DF2": 3.33, "r²SCAN+rVV10": 3.72, "optB88-vdW": 3.42, "RPBE": 5.43}, "in_rev-vdW-DF2": {"copies_by_their_bonds": {"C to 1 Rh (×4); C to 2 Rh": 2, "C to 1 Rh (×5)": 1}, "bonds_to_the_slab_Å": {"C–Rh": "2.13 to 2.49"}, "to_the_nearest_other_copy_Å": "3.20 to 3.57", "mean_bader_charge_e": -0.28, "work_function_eV": 3.92, "largest_move_of_a_slab_atom_Å": 0.11, "structure_Å": "C 4.79 2.15 2.01; C 5.19 0.73 2.05; C 3.98 -0.07 2.09; C 2.84 0.80 2.09; C 3.31 2.19 2.03; C 8.08 6.38 2.11; C 7.03 5.39 2.10; C 5.74 6.06 2.04; C 6.00 7.52 2.02; C 7.47 7.70 2.04; C 10.17 0.52 2.02; C 10.62 1.92 2.09; C 9.46 2.77 2.09; C 8.27 1.95 2.06; C 8.69 0.54 2.01"}}, {"copies": 4, "per_nm²": 3.4, "each_further_copy_eV": {"rev-vdW-DF2": 3.58, "r²SCAN+rVV10": 3.98, "optB88-vdW": 3.68, "RPBE": 6.02, "range": "2.44 eV, 57% of their mean size (0.40 eV without RPBE)", "signs": "agree"}, "mean_of_all_copies_eV": {"rev-vdW-DF2": 3.39, "r²SCAN+rVV10": 3.79, "optB88-vdW": 3.48, "RPBE": 5.58}, "in_rev-vdW-DF2": {"copies_by_their_bonds": {"C to 1 Rh (×4); C to 2 Rh": 4}, "bonds_to_the_slab_Å": {"C–Rh": "2.13 to 2.52"}, "to_the_nearest_other_copy_Å": "3.24 to 3.25", "mean_bader_charge_e": -0.33, "work_function_eV": 3.75, "largest_move_of_a_slab_atom_Å": 0.08, "structure_Å": "C 10.16 0.53 2.01; C 10.55 1.96 2.05; C 9.34 2.75 2.08; C 8.20 1.88 2.08; C 8.68 0.49 2.02; C 2.60 7.26 2.08; C 1.47 8.14 2.09; C 0.25 7.36 2.05; C 0.63 5.93 2.01; C 2.11 5.87 2.02; C 7.99 6.22 2.08; C 6.86 5.33 2.09; C 5.64 6.11 2.05; C 6.02 7.54 2.01; C 7.50 7.60 2.02; C 3.29 2.21 2.02; C 2.81 0.81 2.08; C 3.95 -0.06 2.08; C 5.16 0.74 2.06; C 4.77 2.16 2.01"}}, {"copies": 5, "per_nm²": 4.3, "each_further_copy_eV": {"rev-vdW-DF2": 8.79, "r²SCAN+rVV10": 9.55, "optB88-vdW": 8.57, "RPBE": 10.45, "range": "1.88 eV, 20% of their mean size (0.98 eV without RPBE)", "signs": "agree"}, "mean_of_all_copies_eV": {"rev-vdW-DF2": 4.47, "r²SCAN+rVV10": 4.94, "optB88-vdW": 4.5, "RPBE": 6.55}, "in_rev-vdW-DF2": {"copies_by_their_bonds": {"C to 1 Rh (×4); C to 2 Rh": 3, "C to 1 Rh": 1, "C to 1 Rh (×2)": 1}, "bonds_to_the_slab_Å": {"C–Rh": "2.11 to 2.51"}, "to_the_nearest_other_copy_Å": "2.82 to 3.27", "mean_bader_charge_e": -0.27, "work_function_eV": 4.1, "largest_move_of_a_slab_atom_Å": 0.14, "structure_Å": "C 5.13 6.19 2.03; C 4.69 7.58 1.97; C 3.22 7.59 2.00; C 2.78 6.18 2.07; C 3.95 5.35 2.06; C 9.46 8.15 2.06; C 8.26 7.33 2.02; C 8.67 5.92 2.00; C 10.16 5.89 2.01; C 10.61 7.29 2.07; C 4.86 10.35 3.40; C 5.61 9.67 4.34; C 6.97 9.63 3.90; C 7.06 10.32 2.71; C 5.73 10.77 2.31; C 7.72 2.80 2.21; C 6.34 3.26 2.21; C 5.78 2.86 3.47; C 6.75 2.18 4.20; C 7.94 2.11 3.43; C 0.37 0.71 2.01; C 0.34 2.19 2.02; C 1.72 2.66 2.06; C 2.60 1.51 2.06; C 1.78 0.30 2.02"}}], "denser_layers": "The search stopped once further copies bound over 3.5 eV more weakly than a lone one on PET-MAD. Beyond 4 in the cell further copies bind over 3.5 eV more weakly than a lone one in rev-vdW-DF2, so those rows are forced packings. A real layer may saturate well before that.", "whether_the_methods_agree_on_further_copies": {"margin_eV": 0.05, "on_each_member's_sign": {"agree": 5, "disagree": 0}, "on_each_pair's_order": {"agree": 9, "disagree": 0, "too_close_to_tell": 1}}, "run_times": ["a search for a fragment's layers with the learned potential PET-MAD (130 atoms): 1,717 s on 16 vCPUs (Intel Xeon).", "anneals by molecular dynamics, and relaxations with a learned potential, and not DFT, 5 runs (90 to 130 atoms): 95 to 134 s each on one shared H100.", "relaxations with a learned potential, and not DFT, 5 runs (90 to 130 atoms): 1 to 5 s each on one shared H100.", "rev-vdW-DF2 relaxation of a slab in our DFT code, 17 runs (80 to 130 atoms): 65 to 564 s each on 16 vCPUs (AMD EPYC, Intel Xeon).", "rev-vdW-DF2 single point on a slab in our DFT code, with a search for lower electronic states, 7 runs (80 to 130 atoms): 36 to 1,639 s each on 16 vCPUs (AMD EPYC, Intel Xeon).", "r²SCAN+rVV10 single point on a slab in our DFT code, with a search for lower electronic states, 6 runs (80 to 130 atoms): 157 to 443 s each on 16 vCPUs (AMD EPYC, Intel Xeon).", "optB88-vdW single point on a slab in our DFT code, with a search for lower electronic states, 6 runs (80 to 130 atoms): 77 to 458 s each on 16 vCPUs (AMD EPYC, Intel Xeon).", "RPBE single point on a slab in our DFT code, with a search for lower electronic states, 6 runs (80 to 130 atoms): 56 to 153 s each on 16 vCPUs (AMD EPYC, Intel Xeon)."]}